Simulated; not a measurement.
{"formula": "Cr4OF11", "space_group": "P2", "property": "relaxed structure and formation energy", "method": {"name": "r²SCAN+U (U = 1 eV on Cr)", "program": "dft", "known_error": "On oxides and halides with a U in our tests, it missed measured formation enthalpies by 0.03 eV per atom and volumes by 1% on average. Its competing phases and elements may have used any of our builds. Put on one zero, their energies agreed within 0.13 meV per atom in nine of ten, but about one magnetic run in fifty ended in another state."}, "notes": ["A learned potential took the relaxation's first steps, and DFT finished it. No distortion of lower symmetry was looked for, except any that an order of spins or orbitals brings, so the crystal may be unstable against one.", "The hull is built from a list of measured and predicted phases of these elements, in the same method. Most of those were relaxed by a learned potential and then loosely by DFT, which in a few left the potential's cell as it was.", "The energies of the metals with a U, and of O₂, F₂ and Cl₂, each have a shift that is fitted to measured formation enthalpies.", "In our tests on fluorides of Cr and Co, the method favoured the metal's higher valence by about 0.2 eV per metal atom, which bears on the energy above the hull.", "A label such as Cr1 counts that element's sites, in the structure's order.", "The formation energy is relative to Cr's fitted energy, O₂'s fitted energy and F₂'s fitted energy.", "The relaxed crystal is itself among the listed phases, one from the Materials Project.", "In our tests on five chlorides and bromides, the gap in r²SCAN with a U was up to 1.5 eV too narrow. We have tested no fluoride, whose gap may be several eV too narrow.", "r²SCAN+U can choose the wrong magnetic order, or give one to a crystal that really has none."], "caution": "Some of these results are doubtful; see the notes after them.", "values": {"formation_energy_eV_per_atom": -2.891, "energy_above_hull_meV_per_atom": 30, "band_gap_eV": 0.91, "density_g_per_cm3": 3.93, "volume_Å3_per_atom": 11.43, "magnetic_order": "ferromagnetic", "kind_of_order_is_decided_in_this_method": false, "net_moment_μB_per_formula_unit": 11.0, "dimensions_of_bonding": 3, "is_polar": true, "nearest_neighbours_Å": {"Cr–O": 1.8, "Cr–F": 1.9}, "neighbours": {"Cr1": "1 O at 1.80 Å and 5 F (3 at 1.91, 1 at 1.92 and 1 at 1.96 Å) [CrOF₅ octahedron, angles 86 to 93°]", "Cr2": "6 F (3 at 1.90, 1 at 1.91 and 2 at 1.92 Å) [CrF₆ octahedron]", "O": "2 Cr at 1.80 Å (140° apart)", "F1, F2, F3, F4, F5, F6 and F7": "2 Cr at 1.90 to 1.96 Å (138 to 145° apart)"}, "shortest_distances_of_other_pairs_Å": {"Cr–Cr": 3.37}, "lowest_mixture_of_other_formulas": [{"formula": "CrF3", "space_group": "R-3c", "share_of_atoms": 0.917, "formation_energy_eV_per_atom": -3.044, "structure_is_from": "the Materials Project"}, {"formula": "Cr5O12", "space_group": "Pbcn", "share_of_atoms": 0.071, "formation_energy_eV_per_atom": -1.84, "structure_is_from": "the Materials Project"}, {"formula": "O2", "share_of_atoms": 0.013}], "energy_above_that_mixture_meV_per_atom": 30}, "structure": {"cell": {"a": 5.251, "b": 4.929, "c": 7.094, "beta": 95.22}, "sites": [["Cr", "2e", 0.0004, 0, 0.2375], ["Cr", "2e", 0.4992, 0.4951, 0.7498], ["O", "1a", 0, 0.126, 0], ["F", "1b", 0, 0.8792, 0.5], ["F", "1c", 0.5, 0.3557, 0], ["F", "1d", 0.5, 0.6328, 0.5], ["F", "2e", 0.1838, 0.6791, 0.1838], ["F", "2e", 0.1845, 0.3106, 0.6853], ["F", "2e", 0.315, 0.1803, 0.3164], ["F", "2e", 0.3152, 0.8107, 0.8175]], "relaxed_in": "r²SCAN+U (U = 1 eV on Cr)", "before_relaxation": {"source": "a calculated one from the Alexandria database", "space_group": "P2", "cell": {"a": 5.368, "b": 5.093, "c": 7.288, "beta": 94.28}, "sites": [["Cr", "2e", 0.0002, 0, 0.2389], ["Cr", "2e", 0.4995, 0.4962, 0.7499], ["O", "1a", 0, 0.1205, 0], ["F", "1b", 0, 0.8888, 0.5], ["F", "1c", 0.5, 0.3656, 0], ["F", "1d", 0.5, 0.6242, 0.5], ["F", "2e", 0.1893, 0.6856, 0.1883], ["F", "2e", 0.1907, 0.306, 0.6898], ["F", "2e", 0.3097, 0.1867, 0.3111], ["F", "2e", 0.3099, 0.8059, 0.8134]]}}, "notes_on_the_results": {"notes": ["Through its 1 O and 5 F, Cr1 shares corners with 6 Cr (Cr–O/F–Cr 139 to 145°). Through its 6 F, Cr2 shares corners with 6 Cr (Cr–F–Cr 138 to 142°).", "Another structure of this formula, one from the Materials Project in space group C2, lies 4 meV per atom below the crystal, which counts as a tie, and has nearly the same volume.", "The magnetic order is undecided, since the lowest states are too close to rank with confidence.", "Occupations of the d shells' natural orbitals, out of 1 for each spin, with U = 1 eV on Cr: Cr1, majority 0.97, 0.96, 0.80, 0.34, 0.24 and minority 0.24, 0.20, 0.11 × 2, 0.08; Cr2, majority 0.97 × 3, 0.24 × 2 and minority 0.19 × 2, 0.08 × 3.", "The electrons with a U may settle in several states, and this is the lowest that a search found in this cell.", "Whether the band gap is direct is left open, since the calculated cell is nearly 2 copies of a smaller one, whose bands it folds together."]}, "run_times": {"relaxation_and_ground_state": ["The learned potential PET-OMat, first guess at the structure, which DFT may not use (16 atoms): 11 s on 4 vCPUs (Intel Xeon).", "r²SCAN+U single point, 4 runs (16 atoms): from 15 s (36 k-points, spin-polarised, light settings) to 26 s (54 k-points, spin-polarised) on 4 vCPUs (AMD EPYC), summing to 78 s.", "r²SCAN+U single point, 41 runs (spin-polarised): from 7 s (16 atoms, 96 k-points, light settings) to 45 s (16 atoms, 200 k-points) on 16 vCPUs (AMD EPYC), summing to 11 min.", "r²SCAN+U relaxation, 3 runs (16 atoms, 96 k-points, spin-polarised): from 27 s (7 steps) to 56 s (8 steps) on 16 vCPUs (AMD EPYC), summing to 2.3 min.", "r²SCAN+U search for the lowest filling of the orbitals (16 atoms, 18 k-points, spin-polarised, light settings): 37 s on 4 vCPUs (AMD EPYC).", "r²SCAN+U single point with band energies, 2 runs (16 atoms, 200 k-points, spin-polarised): 30 s (bands at 39 k-points) and 55 s (bands at 211 k-points) on 16 vCPUs (AMD EPYC).", "Together these used 4.0 vCPU-hours."]}}